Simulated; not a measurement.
{"formula": "Cu2MnGaSe4", "space_group": "I-4", "property": "magnetocrystalline anisotropy and orbital moments", "method": {"name": "r²SCAN with spin–orbit coupling, in the projected form, by second variation, summed by tetrahedra", "program": "dft", "known_error": "On 20 ferromagnetic metals in our tests, given their measured structures and orders, it had the measured easy direction for 16 and the anisotropy constant within a factor of two for 10, but another order can reverse its sign. r²SCAN has no unique form for spins that can tilt. On 60 random magnets with small cells, in the DFT code but with smearing, older PAW data and coarser k-meshes, the spin–orbit part in its multicollinear form, which we trust less, differed from the projected form's by a median of 21%, and had the other sign for 6. In the projected form, second variation came within 10% of self-consistent runs for 56 of the 58 of those that had both."}, "notes": ["The anisotropy is for 0 K, and includes the dipolar energy. We haven't tested the orbital moments against measurements.", "An element's sites are numbered as they come in the structure.", "The remaining notes are on the crystal's structure and ground state.", "Without a U, r²SCAN can turn an insulating sulfide or selenide with moments into a metal, as r²SCAN did GaV₄S₈ in our tests, though most such metals had no gap in HSE06 either.", "r²SCAN can give a metal moments that are too large, or that the real one lacks, and can choose the wrong order."], "caution": "The crystal's structure or ground state is in some doubt; see the notes after the results.", "structure": {"cell": {"a": 5.594, "c": 11.277}, "sites": [["Cu", "2a", 0, 0, 0], ["Cu", "2c", 0, 0.5, 0.25], ["Mn", "2b", 0, 0, 0.5], ["Ga", "2d", 0, 0.5, 0.75], ["Se", "8g", 0.2413, 0.2446, 0.1272]], "relaxed_in": "r²SCAN", "starting_structure": "a calculated one from the Materials Project"}, "values": {"anisotropy_constant_MJ_per_m3": -0.13, "anisotropy_energy_meV_per_magnetic_atom": -0.15, "easy_plane_at_right_angles_to": "c", "direction_is_clear_of_the_k_point_error": true, "field_that_turns_it_out_of_the_plane_T": 1.3, "spin_magnetisation_T": 0.26, "orbital_moments_μB": {"spins along c": {"Cu1": 0.012, "Cu2": 0.016, "Mn": 0.015, "Se": 0.005}, "spins along a": {"Cu1": 0.012, "Cu2": 0.01, "Mn": 0.018, "Se": 0.006}}}, "ground_state": {"method": "r²SCAN", "program": "dft", "energy_above_hull_meV_per_atom": 11, "magnetic_order": "ferromagnetic"}, "notes_on_the_results": {"notes": ["Spin–orbit coupling is added to the collinear state by second variation. In r²SCAN the spin moments within atomic spheres are Cu1 −0.16, Cu2 −0.15, Mn 4.11, Se −0.05 μB.", "The spins lie in the plane at right angles to c. Along c they cost 0.148 meV per magnetic atom more, so K = −0.135 MJ/m³, to within about 0.028 from the k-points and how they are summed.", "In meV per magnetic atom, the energy along a less that along c is made of −0.119 from spin–orbit coupling in second variation with smearing, −0.024 from removing the smearing and −0.005 from the dipolar fields between the atoms (without a sample's shape). Half the change in each element's spin–orbit energy is Cu +0.074, Mn −0.021, Ga −0.008, Se −0.164. That splits what two elements cause together equally between them, and would add up to the first part if second order were exact.", "Orbital moments are means over a site's atoms, projected on orthogonalised (Löwdin) atomic orbitals, in second variation, and positive where parallel to the atom's spin.", "As a magnet it has no easy axis, and so no magnetic hardness.", "The dipolar part is summed over the spin density of the run without spin–orbit coupling. It leaves out each atom's field on itself, taking an atom to be all the points that lie nearest to it.", "In its projected form, r²SCAN sees the spin density only along the direction that is being tested, so a tilt of the spins away from that direction has no exchange field.", "The finest k-mesh has 6,615 points. The directions' energies are summed on it by tetrahedra, which have no smearing but converge more slowly with the k-mesh. The density, the spin and orbital moments and the elements' shares have a Gaussian smearing of 0.1 eV. The PAW data and the cutoff, of 528 eV, are the defaults of the DFT code.", "The remaining notes are on the crystal's structure and ground state.", "The Mn ions lie on a symmetry axis and, by a rough count from the net moment, may have their d level partly filled. Uniform strains that split it led to no clearly lower state, but no run started from a Jahn–Teller distortion that alternates from ion to ion. So r²SCAN could have missed a gap that needs such a distortion, or an order of the orbitals or charges."]}, "run_times": {"this_property": ["r²SCAN single point (8 atoms, 245 k-points, spin-polarised): 28 s on 4 vCPUs (Intel Xeon).", "NumPy and SciPy, dipolar sum over the spin density: 4 s on 4 vCPUs (Intel Xeon).", "r²SCAN single point with force-theorem magnetic anisotropy, continued from the converged state, 2 runs (8 atoms, 245 k-points, spin-polarised): 4.2 min (1,960-point k-mesh for the non-self-consistent bands) and 9.6 min (6,615-point k-mesh for the non-self-consistent bands) on 4 vCPUs (Intel Xeon).", "Together these used 57 vCPU-minutes."]}}